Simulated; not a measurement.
{"formula": "K2Ce2SnSe6", "space_group": "C2/m", "property": "Mössbauer parameters", "of": {"nucleus": "119Sn"}, "method": {"name": "r²SCAN+rVV10", "program": "dft", "known_error": "In our tests its isomer shifts missed 27 measured ones by 0.12 mm/s on average, and its splittings were typically a quarter off, and too large for tin(II)."}, "notes": ["The parameters are for atoms at rest. Velocities are for the γ ray of 23.87 keV. The splitting has the sign of eQVzz, for the excited level's tabulated quadrupole moment Q of −132 mb (Stone, IAEA, INDC(NDS)-0833, 2021).", "The isomer shift is against CaSnO₃ or SnO₂, from the density at the nucleus by a straight line that is fitted to the measured shifts of 27 sites. How well it ranks similar crystals hasn't been tested.", "Spin–orbit coupling is left out, which can move the gradients at and beside Ce and Sn. In our tests it moved some heavy elements' by next to nothing, and Bi's in Bi₂Se₃ by over half.", "The remaining notes are on the crystal's structure and ground state.", "r²SCAN leaves the 4f electron of trivalent Ce at the Fermi level, which can make an insulator a metal. A partly filled 4f shell has several states in r²SCAN, and a calculation can end in one that is up to 0.1 eV per atom above the lowest."], "caution": "The crystal's structure or ground state is in some doubt; see the notes after the results.", "values": {"sites": {"Sn": {"isomer_shift_mm_per_s": 3.69, "quadrupole_splitting_mm_per_s": 0.19, "Vzz_1e21_V_per_m2": -2.29, "asymmetry": 0.24, "Vzz_axis": "at 20° to its shortest bond (to Se)"}}}, "structure": {"cell": {"a": 7.361, "b": 12.771, "c": 7.887, "beta": 107.21}, "sites": [["K", "4g", 0, 0.1613, 0], ["Ce", "4h", 0, 0.3341, 0.5], ["Sn", "2c", 0, 0, 0.5], ["Se", "4i", 0.2788, 0, 0.2948], ["Se", "8j", 0.2365, 0.173, 0.7037]], "relaxed_in": "r²SCAN+rVV10", "starting_structure": "a calculated one from the Alexandria database"}, "ground_state": {"method": "r²SCAN+rVV10", "program": "dft", "energy_above_hull_meV_per_atom": 75, "magnetic_order": "none"}, "notes_on_the_results": {"notes": ["By Löwdin's projections, Sn's valence shell holds 1.85 s and 1.70 p electrons, of which the p orbital along the axis of Vzz holds 0.59 electrons, and the two across it 0.56 each on average. These counts move charge from anions to cations, so they compare only between sites with like neighbours, and to about 0.03 electron. In our tests an imbalance of under 0.2 electron followed the gradient poorly. In a few test crystals an s electron was worth about +3.6 mm/s of shift, and a p electron −0.4.", "The remaining notes are on the crystal's structure and ground state.", "In r²SCAN+rVV10, a gap as narrow as this crystal's is often half the real one, or less.", "Its Ce comes out tetravalent, with no moment, which is doubtful in a compound without N, O, F or Cl: in our tests Ce was trivalent in all 30 such compounds that had a gap and a measured structure, though most of their formulas ask for that. So the real crystal, if it exists, may have moments on Ce, and then a narrower gap or none, whatever the method's usual error."]}, "run_times": {"this_property": ["r²SCAN+rVV10 single point with electric field gradients (11 atoms, 108 k-points): 32 s on 16 vCPUs (Intel Xeon).", "r²SCAN+rVV10 single point (11 atoms, 108 k-points): 55 s on 16 vCPUs (Intel Xeon).", "Together these used 23 vCPU-minutes."]}}